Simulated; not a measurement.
{"material": "amorphous Al₀.₇Ca₀.₃O₁.₃₅ on 3C-SiC", "family": "amorphous insulators on silicon, germanium and other cubic channels", "design": {"channel": "3C-SiC", "host": "Al", "guest": "Ca", "share": 0.3, "nitrogen": 0}, "what": "one periodic stack of amorphous Al₀.₇Ca₀.₃O₁.₃₅ and 3C-SiC(001), with two interfaces", "formula": "Al28Ca12C60O74Si70", "method": "A stack is periodic, with two abrupt interfaces on 3C-SiC(001), and has no native oxide, interlayer, hydrogen or fixed charge. Both of the channel's faces end in Si. The insulator has just enough extra anions to take the electrons of the faces' cut bonds. The insulator was melted and quenched between the faces by the learned potential PET-MAD, with every mass set to 25 u, under restraints that keep the channel whole, its back bonds free of anions, the anions apart and the film unpolarised. Then r²SCAN relaxed it for up to about eight steps at one k-point, with the channel's inner planes held, and lined up the two sides by the potentials at their atoms. The insulator's edges are medians over 6 cells of the glass alone, which PET-MAD quenched and r²SCAN relaxed. They are from PBE0 with 1/ε∞ of exact exchange, in one snapshot of PET-MAD's zero-point and 300 K vibrations. The channel's edges are HSE06's at r²SCAN's lattice, with the valence edge raised as spin–orbit coupling raises r²SCAN's. The code is our DFT code, but for the channel's lattice and spin–orbit shift and the glass's ε∞, which are VASP's.", "check_against_measurements": {"summary": "This method failed its check, against internal photoemission from one group on 12 channels and photoemission from seven groups on silicon. Between channels, a change in the insulator's conduction edge over the channel's valence edge was 0.68 eV off (root mean square), where 0.5 was allowed and predicting no change gives 0.70. A change of insulator was 0.69 eV off for electrons, against 0.64, and 0.87 for holes, against 0.92. Without silica, both were about twice as far off as predicting no change. Against internal photoemission, the conduction edges of insulators other than silica lay 0.5 eV too low on silicon, on average, and 0.5 eV too high on germanium. Barriers for holes were 0.7 eV too high on average, and Al₂O₃'s and HfO₂'s on silicon 0.9 to 2.3 eV too high. Nine of the alloy channels weren't compared, SiGe among them. The channel's gap, which the barrier for electrons subtracts, is unchecked, as are the density, the permittivity and the bonds.", "properties": {}}, "caveats": ["The potential feels no long-range field, and it sets where the ions near the interface end up, and so the interface's dipole. Melting eight pairs again in r²SCAN moved their mean barriers by up to 0.7 eV, and the standard errors leave that out.", "A stack has a gap if r²SCAN gives it over 0.3 eV at its one k-point. The others are averaged in, and the mean is unsound if they are the majority.", "By our own rule, a cell is partly crystallised if its cations' strongest Bragg peak is over half a perfect crystal's. Glassy ones have 0.15 to 0.4 of it, and some lie between.", "The hybrid's gaps of these glasses can miss those of real films by about 2 eV either way. Silica's is 9.9 eV against a measured 8.9 (Afanas'ev and Stesmans, 2000)."], "this_stack": {"electron_barrier_ev": 2.311, "hole_barrier_ev": 2.344, "r2scan_gap_at_one_k_point_ev": 2.526}, "mean_of_all_stacks": {"electron_barrier_ev": 2.824, "hole_barrier_ev": 1.827, "percent_with_a_gap": 100.0}, "partly_crystallised": false, "strongest_bragg_peak_of_the_cations": 0.2, "mean_atom_of_the_channel_faces": {"bonds_to_insulator_anions": 2.05, "bonds_to_insulator_cations": 0.0, "bonds_along_the_face": 0.0, "share_with_under_four_bonds": 0.0}, "largest_force_left_ev_angstrom": 0.167, "quench_ps": 13.8, "structure_from_learned_potential": {"lattice_angstrom": [[8.708, 4.354, 0.0], [-4.354, 8.708, 0.0], [0.0, 0.0, 31.527]], "sites_fractional": [["Si", 0.9866, 0.9957, 0.4083], ["Si", 0.2689, 0.1091, 0.4224], ["Si", 0.1699, 0.4061, 0.4173], ["Si", 0.5158, 0.5036, 0.4191], ["Si", 0.4342, 0.8088, 0.4189], ["Si", 0.7129, 0.9048, 0.4099], ["Si", 0.6181, 0.199, 0.4174], ["Si", 0.8966, 0.299, 0.407], ["Si", 0.7966, 0.5976, 0.4075], ["Si", 0.0741, 0.7027, 0.4184], ["C", 0.2436, 0.2568, 0.3837], ["C", 0.3507, 0.9566, 0.3868], ["C", 0.4537, 0.6508, 0.3832], ["C", 0.5502, 0.3486, 0.383], ["C", 0.6537, 0.0547, 0.3791], ["C", 0.7525, 0.7513, 0.3768], ["C", 0.8488, 0.4492, 0.3754], ["C", 0.947, 0.1483, 0.376], ["C", 0.0464, 0.8456, 0.3791], ["C", 0.1426, 0.5571, 0.3817], ["Si", 0.1015, 0.2013, 0.3446], ["Si", 0.2031, 0.8992, 0.3473], ["Si", 0.2999, 0.6016, 0.3477], ["Si", 0.3984, 0.3008, 0.3478], ["Si", 0.4981, 0.0039, 0.347], ["Si", 0.5983, 0.6995, 0.3447], ["Si", 0.6948, 0.398, 0.3443], ["Si", 0.7976, 0.1004, 0.3429], ["Si", 0.9009, 0.7988, 0.3431], ["Si", 0.0011, 0.5024, 0.3438], ["C", 0.15, 0.05, 0.3107], ["C", 0.45, 0.15, 0.3107], ["C", 0.35, 0.45, 0.3107], ["C", 0.65, 0.55, 0.3107], ["C", 0.55, 0.85, 0.3107], ["C", 0.85, 0.95, 0.3107], ["C", 0.75, 0.25, 0.3107], ["C", 0.05, 0.35, 0.3107], ["C", 0.95, 0.65, 0.3107], ["C", 0.25, 0.75, 0.3107], ["Si", 0.0, 0.0, 0.2762], ["Si", 0.3, 0.1, 0.2762], ["Si", 0.2, 0.4, 0.2762], ["Si", 0.5, 0.5, 0.2762], ["Si", 0.4, 0.8, 0.2762], ["Si", 0.7, 0.9, 0.2762], ["Si", 0.6, 0.2, 0.2762], ["Si", 0.9, 0.3, 0.2762], ["Si", 0.8, 0.6, 0.2762], ["Si", 0.1, 0.7, 0.2762], ["C", 0.25, 0.25, 0.2417], ["C", 0.35, 0.95, 0.2417], ["C", 0.45, 0.65, 0.2417], ["C", 0.55, 0.35, 0.2417], ["C", 0.65, 0.05, 0.2417], ["C", 0.75, 0.75, 0.2417], ["C", 0.85, 0.45, 0.2417], ["C", 0.95, 0.15, 0.2417], ["C", 0.05, 0.85, 0.2417], ["C", 0.15, 0.55, 0.2417], ["Si", 0.1, 0.2, 0.2072], ["Si", 0.2, 0.9, 0.2072], ["Si", 0.3, 0.6, 0.2072], ["Si", 0.4, 0.3, 0.2072], ["Si", 0.5, 1.0, 0.2072], ["Si", 0.6, 0.7, 0.2072], ["Si", 0.7, 0.4, 0.2072], ["Si", 0.8, 0.1, 0.2072], ["Si", 0.9, 0.8, 0.2072], ["Si", 1.0, 0.5, 0.2072], ["C", 0.15, 0.05, 0.1726], ["C", 0.45, 0.15, 0.1726], ["C", 0.35, 0.45, 0.1726], ["C", 0.65, 0.55, 0.1726], ["C", 0.55, 0.85, 0.1726], ["C", 0.85, 0.95, 0.1726], ["C", 0.75, 0.25, 0.1726], ["C", 0.05, 0.35, 0.1726], ["C", 0.95, 0.65, 0.1726], ["C", 0.25, 0.75, 0.1726], ["Si", 0.0, 0.0, 0.1381], ["Si", 0.3, 0.1, 0.1381], ["Si", 0.2, 0.4, 0.1381], ["Si", 0.5, 0.5, 0.1381], ["Si", 0.4, 0.8, 0.1381], ["Si", 0.7, 0.9, 0.1381], ["Si", 0.6, 0.2, 0.1381], ["Si", 0.9, 0.3, 0.1381], ["Si", 0.8, 0.6, 0.1381], ["Si", 0.1, 0.7, 0.1381], ["C", 0.25, 0.25, 0.1036], ["C", 0.35, 0.95, 0.1036], ["C", 0.45, 0.65, 0.1036], ["C", 0.55, 0.35, 0.1036], ["C", 0.65, 0.05, 0.1036], ["C", 0.75, 0.75, 0.1036], ["C", 0.85, 0.45, 0.1036], ["C", 0.95, 0.15, 0.1036], ["C", 0.05, 0.85, 0.1036], ["C", 0.15, 0.55, 0.1036], ["Si", 0.101, 0.2049, 0.0669], ["Si", 0.2019, 0.903, 0.0698], ["Si", 0.2996, 0.5971, 0.0688], ["Si", 0.3964, 0.3006, 0.068], ["Si", 0.4993, 1.0, 0.0717], ["Si", 0.6012, 0.6956, 0.0689], ["Si", 0.7028, 0.4016, 0.067], ["Si", 0.8024, 0.1014, 0.0711], ["Si", 0.8984, 0.8014, 0.0705], ["Si", 0.9938, 0.5012, 0.0676], ["C", 0.1593, 0.0527, 0.0322], ["C", 0.4509, 0.1445, 0.0366], ["C", 0.3419, 0.4483, 0.0305], ["C", 0.6496, 0.5507, 0.0292], ["C", 0.5508, 0.8522, 0.0382], ["C", 0.8527, 0.9534, 0.0373], ["C", 0.7574, 0.2448, 0.0357], ["C", 0.0392, 0.3541, 0.0303], ["C", 0.9429, 0.6576, 0.0339], ["C", 0.2505, 0.752, 0.0363], ["Si", 0.0043, 0.9949, 0.003], ["Si", 0.3218, 0.0805, 0.9976], ["Si", 0.1763, 0.4287, 0.9956], ["Si", 0.4917, 0.4837, 0.9933], ["Si", 0.4056, 0.7953, 0.0052], ["Si", 0.6962, 0.9165, 0.0066], ["Si", 0.6049, 0.194, 0.0063], ["Si", 0.8961, 0.2738, 0.9939], ["Si", 0.7923, 0.6351, 0.9958], ["Si", 0.0957, 0.7147, 0.0033], ["Al", 0.1555, 0.6524, 0.8707], ["O", 0.6699, 0.552, 0.4375], ["O", 0.9792, 0.6534, 0.876], ["O", 0.8513, 0.9524, 0.4366], ["O", 0.8679, 0.4014, 0.865], ["Al", 0.7016, 0.9359, 0.678], ["Al", 0.3979, 0.3499, 0.7348], ["O", 0.0478, 0.8537, 0.9762], ["O", 0.526, 0.7933, 0.8988], ["O", 0.3134, 0.6668, 0.8944], ["O", 0.5196, 0.2245, 0.7188], ["O", 0.1599, 0.2324, 0.8031], ["Al", 0.5209, 0.1753, 0.6607], ["O", 0.9444, 0.3958, 0.7786], ["O", 0.1831, 0.8078, 0.6001], ["Ca", 0.7932, 0.8022, 0.898], ["Ca", 0.0746, 0.1569, 0.501], ["O", 0.7019, 0.5032, 0.7972], ["O", 0.0816, 0.9049, 0.762], ["O", 0.6624, 0.4563, 0.6086], ["O", 0.4414, 0.9521, 0.8393], ["O", 0.1942, 0.1578, 0.5878], ["Ca", 0.5072, 0.0251, 0.9116], ["Ca", 0.8274, 0.0878, 0.5901], ["O", 0.203, 0.7868, 0.8329], ["Al", 0.4858, 0.4281, 0.5964], ["O", 0.5649, 0.3302, 0.9813], ["O", 0.0917, 0.9864, 0.6701], ["O", 0.4545, 0.4597, 0.4644], ["O", 0.9281, 0.6327, 0.4369], ["O", 0.8511, 0.9029, 0.7089], ["Al", 0.0784, 0.2889, 0.7565], ["Al", 0.3124, 0.4554, 0.5061], ["Al", 0.1088, 0.7434, 0.783], ["O", 0.9406, 0.2977, 0.5947], ["Al", 0.9722, 0.5127, 0.8346], ["O", 0.8292, 0.3361, 0.9521], ["Al", 0.2564, 0.6304, 0.589], ["O", 0.1746, 0.3437, 0.9524], ["O", 0.6787, 0.0905, 0.6508], ["Al", 0.6351, 0.6219, 0.8331], ["O", 0.0248, 0.3361, 0.4381], ["Al", 0.8393, 0.542, 0.7627], ["O", 0.3852, 0.3968, 0.7901], ["O", 0.1521, 0.3655, 0.5278], ["Al", 0.4776, 0.6284, 0.9178], ["O", 0.5842, 0.8595, 0.4381], ["O", 0.4477, 0.5211, 0.7218], ["Al", 0.5304, 0.067, 0.7488], ["Al", 0.2538, 0.7867, 0.5003], ["Al", 0.1497, 0.8266, 0.655], ["O", 0.6449, 0.052, 0.978], ["Al", 0.3866, 0.5763, 0.7733], ["O", 0.1152, 0.0414, 0.4374], ["Al", 0.0032, 0.993, 0.7201], ["O", 0.7033, 0.7874, 0.8299], ["O", 0.156, 0.4917, 0.8422], ["O", 0.375, 0.7607, 0.4627], ["O", 0.4609, 0.6585, 0.8175], ["O", 0.1421, 0.5835, 0.9757], ["Al", 0.3825, 0.9284, 0.6995], ["O", 0.2548, 0.6302, 0.5319], ["Al", 0.3919, 0.7843, 0.8546], ["Ca", 0.7611, 0.2665, 0.8176], ["Al", 0.1586, 0.9778, 0.5715], ["O", 0.7382, 0.7906, 0.976], ["Al", 0.8668, 0.7318, 0.6848], ["O", 0.8347, 0.5911, 0.9486], ["Ca", 0.2258, 0.5593, 0.6869], ["O", 0.73, 0.7822, 0.6501], ["O", 0.4275, 0.4659, 0.9413], ["O", 0.2198, 0.3389, 0.7201], ["Ca", 0.0141, 0.5463, 0.5036], ["O", 0.955, 0.1251, 0.9753], ["O", 0.2106, 0.4873, 0.4594], ["O", 0.3624, 0.9273, 0.9764], ["O", 0.4386, 0.3146, 0.6379], ["O", 0.6912, 0.2301, 0.5547], ["O", 0.1652, 0.4833, 0.6089], ["O", 0.9941, 0.1665, 0.7279], ["O", 0.6383, 0.5522, 0.8883], ["Ca", 0.4364, 0.1351, 0.5232], ["O", 0.2924, 0.176, 0.4685], ["Ca", 0.2342, 0.0171, 0.8063], ["O", 0.4339, 0.3841, 0.5436], ["Al", 0.1141, 0.331, 0.5814], ["O", 0.9963, 0.0037, 0.5508], ["O", 0.2273, 0.6373, 0.7584], ["Al", 0.264, 0.3488, 0.8303], ["O", 0.5637, 0.9245, 0.7135], ["O", 0.1139, 0.7587, 0.4653], ["O", 0.0362, 0.7001, 0.6724], ["O", 0.4625, 0.6677, 0.9762], ["O", 0.5517, 0.1615, 0.4615], ["Al", 0.6301, 0.9542, 0.8312], ["Al", 0.3284, 0.3168, 0.9263], ["O", 0.3568, 0.1601, 0.9535], ["Ca", 0.5945, 0.5944, 0.6641], ["O", 0.2719, 0.9415, 0.5285], ["Al", 0.7864, 0.3768, 0.5759], ["O", 0.4152, 0.592, 0.6123], ["O", 0.644, 0.078, 0.7899], ["O", 0.3028, 0.7831, 0.6814], ["O", 0.7038, 0.03, 0.8755], ["O", 0.7961, 0.5941, 0.7126], ["O", 0.9573, 0.6464, 0.7921], ["O", 0.8261, 0.4733, 0.5306], ["Al", 0.7968, 0.46, 0.9125], ["O", 0.3872, 0.0535, 0.66], ["Ca", 0.6501, 0.3722, 0.498], ["Ca", 0.2014, 0.1869, 0.6606], ["O", 0.3559, 0.0187, 0.7484], ["O", 0.7679, 0.261, 0.4371], ["O", 0.3443, 0.2781, 0.8738]]}, "structure_after_r2scan": {"lattice_angstrom": [[8.708, 4.354, 0.0], [-4.354, 8.708, 0.0], [0.0, 0.0, 31.527]], "sites_fractional": [["Si", 0.9863, 0.995, 0.4082], ["Si", 0.2712, 0.1054, 0.4221], ["Si", 0.1703, 0.4028, 0.4165], ["Si", 0.516, 0.5013, 0.4187], ["Si", 0.4337, 0.8056, 0.4185], ["Si", 0.7123, 0.9039, 0.4097], ["Si", 0.618, 0.197, 0.4161], ["Si", 0.8962, 0.2982, 0.4067], ["Si", 0.7968, 0.5967, 0.4076], ["Si", 0.0747, 0.7004, 0.4185], ["C", 0.2443, 0.2543, 0.3836], ["C", 0.3506, 0.9543, 0.3865], ["C", 0.4539, 0.649, 0.3828], ["C", 0.5504, 0.3475, 0.3824], ["C", 0.6542, 0.053, 0.3783], ["C", 0.7524, 0.7504, 0.3768], ["C", 0.8487, 0.4489, 0.3752], ["C", 0.9469, 0.1477, 0.3757], ["C", 0.0465, 0.8445, 0.3792], ["C", 0.1432, 0.5557, 0.3815], ["Si", 0.1014, 0.2006, 0.3448], ["Si", 0.2027, 0.8987, 0.3475], ["Si", 0.2999, 0.6009, 0.3476], ["Si", 0.3984, 0.3002, 0.3478], ["Si", 0.498, 0.0026, 0.347], ["Si", 0.5984, 0.699, 0.3449], ["Si", 0.6952, 0.3979, 0.3443], ["Si", 0.798, 0.1003, 0.3428], ["Si", 0.9009, 0.7983, 0.3434], ["Si", 0.0009, 0.5023, 0.3439], ["C", 0.15, 0.05, 0.3107], ["C", 0.45, 0.15, 0.3107], ["C", 0.35, 0.45, 0.3107], ["C", 0.65, 0.55, 0.3107], ["C", 0.55, 0.85, 0.3107], ["C", 0.85, 0.95, 0.3107], ["C", 0.75, 0.25, 0.3107], ["C", 0.05, 0.35, 0.3107], ["C", 0.95, 0.65, 0.3107], ["C", 0.25, 0.75, 0.3107], ["Si", 0.0, 0.0, 0.2762], ["Si", 0.3, 0.1, 0.2762], ["Si", 0.2, 0.4, 0.2762], ["Si", 0.5, 0.5, 0.2762], ["Si", 0.4, 0.8, 0.2762], ["Si", 0.7, 0.9, 0.2762], ["Si", 0.6, 0.2, 0.2762], ["Si", 0.9, 0.3, 0.2762], ["Si", 0.8, 0.6, 0.2762], ["Si", 0.1, 0.7, 0.2762], ["C", 0.25, 0.25, 0.2417], ["C", 0.35, 0.95, 0.2417], ["C", 0.45, 0.65, 0.2417], ["C", 0.55, 0.35, 0.2417], ["C", 0.65, 0.05, 0.2417], ["C", 0.75, 0.75, 0.2417], ["C", 0.85, 0.45, 0.2417], ["C", 0.95, 0.15, 0.2417], ["C", 0.05, 0.85, 0.2417], ["C", 0.15, 0.55, 0.2417], ["Si", 0.1, 0.2, 0.2072], ["Si", 0.2, 0.9, 0.2072], ["Si", 0.3, 0.6, 0.2072], ["Si", 0.4, 0.3, 0.2072], ["Si", 0.5, 1.0, 0.2072], ["Si", 0.6, 0.7, 0.2072], ["Si", 0.7, 0.4, 0.2072], ["Si", 0.8, 0.1, 0.2072], ["Si", 0.9, 0.8, 0.2072], ["Si", 1.0, 0.5, 0.2072], ["C", 0.15, 0.05, 0.1726], ["C", 0.45, 0.15, 0.1726], ["C", 0.35, 0.45, 0.1726], ["C", 0.65, 0.55, 0.1726], ["C", 0.55, 0.85, 0.1726], ["C", 0.85, 0.95, 0.1726], ["C", 0.75, 0.25, 0.1726], ["C", 0.05, 0.35, 0.1726], ["C", 0.95, 0.65, 0.1726], ["C", 0.25, 0.75, 0.1726], ["Si", 0.0, 0.0, 0.1381], ["Si", 0.3, 0.1, 0.1381], ["Si", 0.2, 0.4, 0.1381], ["Si", 0.5, 0.5, 0.1381], ["Si", 0.4, 0.8, 0.1381], ["Si", 0.7, 0.9, 0.1381], ["Si", 0.6, 0.2, 0.1381], ["Si", 0.9, 0.3, 0.1381], ["Si", 0.8, 0.6, 0.1381], ["Si", 0.1, 0.7, 0.1381], ["C", 0.25, 0.25, 0.1036], ["C", 0.35, 0.95, 0.1036], ["C", 0.45, 0.65, 0.1036], ["C", 0.55, 0.35, 0.1036], ["C", 0.65, 0.05, 0.1036], ["C", 0.75, 0.75, 0.1036], ["C", 0.85, 0.45, 0.1036], ["C", 0.95, 0.15, 0.1036], ["C", 0.05, 0.85, 0.1036], ["C", 0.15, 0.55, 0.1036], ["Si", 0.1029, 0.2026, 0.0676], ["Si", 0.203, 0.9008, 0.0698], ["Si", 0.3001, 0.5957, 0.0685], ["Si", 0.3973, 0.3001, 0.0677], ["Si", 0.4996, 0.9993, 0.0714], ["Si", 0.6011, 0.696, 0.0688], ["Si", 0.703, 0.4012, 0.0668], ["Si", 0.8032, 0.1009, 0.0708], ["Si", 0.8978, 0.7992, 0.07], ["Si", 0.9952, 0.4997, 0.0674], ["C", 0.16, 0.0503, 0.033], ["C", 0.4527, 0.1445, 0.0365], ["C", 0.3436, 0.447, 0.0301], ["C", 0.6476, 0.5507, 0.0301], ["C", 0.5505, 0.8513, 0.0378], ["C", 0.8526, 0.9518, 0.0375], ["C", 0.7606, 0.2448, 0.0352], ["C", 0.0466, 0.3507, 0.0318], ["C", 0.9407, 0.6536, 0.0328], ["C", 0.251, 0.7497, 0.0362], ["Si", 0.0052, 0.9916, 0.0036], ["Si", 0.3213, 0.079, 0.9988], ["Si", 0.1796, 0.4259, 0.9953], ["Si", 0.4939, 0.4833, 0.9931], ["Si", 0.406, 0.7926, 0.0044], ["Si", 0.6967, 0.9163, 0.0064], ["Si", 0.6076, 0.1932, 0.0057], ["Si", 0.909, 0.2724, 0.9964], ["Si", 0.7842, 0.6305, 0.9951], ["Si", 0.0954, 0.7122, 0.0034], ["Al", 0.1454, 0.6119, 0.8699], ["O", 0.6695, 0.5506, 0.4372], ["O", 0.9786, 0.5977, 0.8878], ["O", 0.8507, 0.9513, 0.4362], ["O", 0.8609, 0.3706, 0.8641], ["Al", 0.6963, 0.9034, 0.6743], ["Al", 0.398, 0.3228, 0.7324], ["O", 0.0495, 0.8518, 0.9768], ["O", 0.4995, 0.791, 0.8986], ["O", 0.3085, 0.6324, 0.8894], ["O", 0.5121, 0.1955, 0.7137], ["O", 0.1644, 0.204, 0.8017], ["Al", 0.5163, 0.1423, 0.6561], ["O", 0.9466, 0.3651, 0.7745], ["O", 0.1889, 0.7812, 0.5984], ["Ca", 0.7485, 0.7705, 0.8989], ["Ca", 0.0871, 0.1335, 0.5034], ["O", 0.6893, 0.4865, 0.7948], ["O", 0.0683, 0.8606, 0.7585], ["O", 0.6642, 0.4272, 0.6066], ["O", 0.4126, 0.9322, 0.8363], ["O", 0.1913, 0.1359, 0.5871], ["Ca", 0.4678, 0.0166, 0.9095], ["Ca", 0.8282, 0.0615, 0.5872], ["O", 0.1793, 0.7519, 0.8325], ["Al", 0.4883, 0.3995, 0.5937], ["O", 0.5732, 0.3318, 0.9814], ["O", 0.0893, 0.9517, 0.6668], ["O", 0.4555, 0.4525, 0.4636], ["O", 0.9282, 0.6316, 0.437], ["O", 0.8468, 0.8727, 0.7045], ["Al", 0.0808, 0.256, 0.7544], ["Al", 0.3138, 0.4358, 0.5047], ["Al", 0.0937, 0.7037, 0.7825], ["O", 0.9418, 0.2729, 0.5931], ["Al", 0.9719, 0.4462, 0.8271], ["O", 0.88, 0.3512, 0.9539], ["Al", 0.2616, 0.606, 0.5875], ["O", 0.1768, 0.3476, 0.9506], ["O", 0.6736, 0.0562, 0.6461], ["Al", 0.6226, 0.6174, 0.8267], ["O", 0.0243, 0.3356, 0.4374], ["Al", 0.8311, 0.5089, 0.7617], ["O", 0.3877, 0.3716, 0.7884], ["O", 0.1537, 0.3479, 0.5274], ["Al", 0.4722, 0.6162, 0.9144], ["O", 0.5827, 0.8597, 0.4375], ["O", 0.4403, 0.4949, 0.7191], ["Al", 0.5204, 0.0421, 0.7452], ["Al", 0.258, 0.7697, 0.5005], ["Al", 0.1476, 0.7922, 0.6527], ["O", 0.6454, 0.0508, 0.9779], ["Al", 0.3767, 0.5509, 0.7699], ["O", 0.1159, 0.0398, 0.4368], ["Al", 0.0005, 0.9568, 0.7166], ["O", 0.6856, 0.7878, 0.8286], ["O", 0.1499, 0.4521, 0.8411], ["O", 0.3776, 0.7523, 0.4621], ["O", 0.4482, 0.6522, 0.8101], ["O", 0.1399, 0.5804, 0.976], ["Al", 0.3806, 0.895, 0.6957], ["O", 0.261, 0.6106, 0.5307], ["Al", 0.3733, 0.7616, 0.8516], ["Ca", 0.6744, 0.258, 0.8371], ["Al", 0.1625, 0.9539, 0.5718], ["O", 0.7411, 0.7904, 0.9762], ["Al", 0.8619, 0.6995, 0.6817], ["O", 0.7888, 0.5816, 0.9463], ["Ca", 0.2151, 0.5244, 0.6847], ["O", 0.7221, 0.7466, 0.648], ["O", 0.4301, 0.4597, 0.9415], ["O", 0.2204, 0.3084, 0.7184], ["Ca", 0.0147, 0.5298, 0.5025], ["O", 0.9576, 0.122, 0.9762], ["O", 0.2131, 0.4773, 0.4592], ["O", 0.3602, 0.9264, 0.9766], ["O", 0.4378, 0.2825, 0.6333], ["O", 0.6924, 0.2059, 0.5518], ["O", 0.1675, 0.4618, 0.6084], ["O", 0.009, 0.1291, 0.7251], ["O", 0.6111, 0.5597, 0.8796], ["Ca", 0.4486, 0.1164, 0.5219], ["O", 0.2977, 0.1644, 0.469], ["Ca", 0.2158, 0.9822, 0.7997], ["O", 0.4365, 0.3602, 0.5409], ["Al", 0.1154, 0.3105, 0.5808], ["O", 0.0002, 0.9741, 0.5506], ["O", 0.2099, 0.5962, 0.7574], ["Al", 0.2703, 0.3185, 0.8289], ["O", 0.5612, 0.8981, 0.7112], ["O", 0.1178, 0.751, 0.4655], ["O", 0.0306, 0.6678, 0.6686], ["O", 0.4624, 0.6644, 0.9752], ["O", 0.5529, 0.1562, 0.4599], ["Al", 0.6015, 0.9489, 0.8302], ["Al", 0.3314, 0.3142, 0.926], ["O", 0.3506, 0.1608, 0.9551], ["Ca", 0.5909, 0.5604, 0.6624], ["O", 0.2766, 0.9247, 0.5288], ["Al", 0.7888, 0.3509, 0.5737], ["O", 0.4205, 0.5636, 0.6094], ["O", 0.6155, 0.0716, 0.7894], ["O", 0.2992, 0.7476, 0.6799], ["O", 0.6573, 0.0475, 0.8731], ["O", 0.7964, 0.564, 0.7114], ["O", 0.946, 0.6071, 0.7967], ["O", 0.8297, 0.45, 0.5292], ["Al", 0.8755, 0.4654, 0.9122], ["O", 0.385, 0.0175, 0.6555], ["Ca", 0.6488, 0.3613, 0.4968], ["Ca", 0.198, 0.1523, 0.6605], ["O", 0.3465, 0.9885, 0.7432], ["O", 0.7666, 0.259, 0.4361], ["O", 0.3584, 0.2643, 0.8739]]}, "definitions": "The barrier for holes is the channel's valence edge less the insulator's, and that for electrons is the insulator's conduction edge less the channel's. By our own rule, the glass's valence edge passes over one filled level for every 20 anions, which in oxides usually puts it 0.2 to 0.7 eV under the highest, and with nitrogen can put it further. Its conduction edge passes over up to as many empty levels that are spread over fewer than ten atoms.", "run_times": ["r²SCAN and HSE06 on the channel's crystal in our DFT code (8 atoms): 9 s on 16 vCPUs (AMD EPYC).", "melt, quench and vibrations of the glass with PET-MAD, 6 runs (120 atoms): 1,281 to 2,503 s each on 4 vCPUs (AMD EPYC, Intel Xeon).", "r²SCAN relaxation of the glass in our DFT code, 6 runs (120 atoms): 113 to 518 s each on 16 vCPUs (AMD EPYC, Intel Xeon).", "levels of the glass in our DFT code, once with HSE06 and twice with dielectric-dependent PBE0, 6 runs (120 atoms): 210 to 281 s each on 16 vCPUs (AMD EPYC).", "melt and quench of the insulator on the channel with PET-MAD, 10 runs (244 atoms): 1,217 to 2,114 s each on 16 vCPUs (AMD EPYC).", "r²SCAN relaxation of the stack in our DFT code, 10 runs (244 atoms): 68 to 233 s each on 16 vCPUs (AMD EPYC, Intel Xeon)."]}